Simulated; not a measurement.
{"formula": "LaBTeO5", "space_group": "Pbca", "property": "refractive index and optical absorption", "method": {"name": "r²SCAN by independent particles, moved to HSE06's gap, without excitons, local fields, phonons or spin–orbit coupling", "program": "dft", "known_error": "In our tests on 54 crystals with direct gaps over 1.2 eV, it missed the refractive index measured below the gap by 3% on average, while Abbe numbers were about a quarter too high, and absorption near the edge was often only half the measured."}, "notes": ["If p, d or f levels of Te form a band edge, spin–orbit coupling mixes them, which can brighten a weak or forbidden transition, though not one that parity forbids, and can shrink the spread between polarisations. r²SCAN misplaces the f levels of La, so the transitions from or to them are unreliable.", "The remaining notes are on the crystal's structure and ground state.", "The gap in r²SCAN is typically 20 to 30% too narrow, by our tests."], "structure": {"cell": {"a": 6.984, "b": 11.632, "c": 10.807}, "sites": [["La", "8c", 0.0294, 0.1769, 0.0102], ["B", "8c", 0.2363, 0.2307, 0.246], ["Te", "8c", 0.0863, 0.5041, 0.8599], ["O", "8c", 0.0261, 0.6047, 0.0291], ["O", "8c", 0.14, 0.1245, 0.2319], ["O", "8c", 0.1623, 0.5055, 0.4179], ["O", "8c", 0.2188, 0.7318, 0.8616], ["O", "8c", 0.2331, 0.709, 0.6402]], "relaxed_in": "r²SCAN", "starting_structure": "a calculated one from the Open Quantum Materials Database"}, "values": {"refractive_index_at_long_wavelengths": 1.94, "electronic_permittivity": 3.76, "refractive_index_at_589_nm": 1.98, "refractive_index_at_589_nm_by_polarisation": {"along a": 1.95, "along b": 1.98, "along c": 2.0}, "birefringence_at_long_wavelengths": 0.051, "birefringence_at_589_nm": 0.054, "abbe_number": 37, "onset_of_direct_absorption_at_1_per_μm_eV": 5.42, "onset_above_band_gap_eV": 0.06, "onset_of_direct_absorption_at_10_per_μm_eV": 5.8, "direct_absorption_at_589_nm_per_μm": 0, "efficiency_of_an_ideal_solar_cell_0.5_μm_thick_by_direct_absorption_percent": 0.0}, "ground_state": {"method": "r²SCAN", "program": "dft", "energy_above_hull_meV_per_atom": 0, "magnetic_order": "none"}, "notes_on_the_results": {"notes": ["Every transition is moved up by 1.00 eV, which makes the least direct gap 5.37 eV, as in HSE06. That is also its band gap.", "The transition across r²SCAN's least direct gap, at Γ, is weak: its Kane energy 2|p|²/m is 0.25 eV, as a mean over polarisations (0.74 along a, 0.00 along b and 0.00 along c). The first transition at that point whose mean Kane energy is 1 eV or more lies 0.43 eV higher.", "Some polarisation reaches 1 per μm at 5.37 eV, and at 5.50 eV all of them do, a spread of 0.13 eV. By axis, it is first reached at 5.37 eV along a, 5.50 eV along b and 5.47 eV along c.", "Up to 12 eV, the mean ε₂, smoothed by 0.1 eV, has peaks of 4.8 at 8.0 eV and 4.4 at 10.0 eV.", "The onsets share the error of HSE06's gap. In our tests on crystals other than halides to which it gave 4 to 6 eV, HSE06 missed 14 measured band gaps by 0.4 eV on average, nearly always too narrow, and 28 edges of absorption by as much, either way."]}, "run_times": {"this_property": ["HSE06 single point with band energies (64 atoms, 8 k-points, bands at 5 k-points): 55 s on 32 vCPUs (AMD EPYC).", "r²SCAN single point with independent-particle optics (64 atoms, 24 k-points, 524 bands, k·p interpolation between the k-points): 2.1 min on 16 vCPUs (AMD EPYC).", "r²SCAN single point with independent-particle optics (64 atoms, 24 k-points, 1 k-point for the optics, 205 empty bands): 48 s on 16 vCPUs (AMD EPYC).", "Together these used 75 vCPU-minutes."]}}